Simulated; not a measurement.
{"formula": "C11H17NO5", "space_group": "P2_1", "property": "spin–orbit splittings at the band edges", "method": {"name": "r²SCAN with spin–orbit coupling", "program": "dft", "known_error": "In our tests on 11 semiconductors with no atom heavier than tellurium, r²SCAN's split-off energies were typically 5% under the measured ones (in Carrier and Wei, arXiv:cond-mat/0403409), while its gaps are usually too narrow, and its spin splittings have had only one test against measurement (Sakano et al., arXiv:1205.3005)."}, "notes": ["The bands, and so the gap, were made self-consistent with spin–orbit coupling, with no atom moved.", "Coordinates of k are in the reciprocal axes of the conventional cell.", "The remaining notes are on the crystal's structure and ground state.", "In a crystal of molecules, the gap in r²SCAN+rVV10 was typically 35 to 45% narrower than by G₀W₀ in our tests."], "structure": {"cell": {"a": 6.813, "b": 8.656, "c": 10.325, "beta": 104.17}, "sites": [["C", "2a", 0.0224, 0, 0.1087], ["C", "2a", 0.0395, 0.3609, 0.5762], ["C", "2a", 0.0655, 0.6128, 0.819], ["C", "2a", 0.2224, 0.5088, 0.2738], ["C", "2a", 0.2506, 0.9767, 0.1681], ["C", "2a", 0.2559, 0.7917, 0.3483], ["C", "2a", 0.3149, 0.6643, 0.2583], ["C", "2a", 0.3231, 0.8479, 0.0897], ["C", "2a", 0.3675, 0.1225, 0.1538], ["C", "2a", 0.372, 0.7775, 0.4928], ["C", "2a", 0.3851, 0.059, 0.7875], ["H", "2a", -0.0009, 0.5432, 0.9933], ["H", "2a", 0.0178, 0.9794, 0.4378], ["H", "2a", 0.0077, 0.3016, 0.4799], ["H", "2a", 0.0567, 0.3899, 0.8943], ["H", "2a", 0.0582, 0.515, 0.2468], ["H", "2a", 0.2023, 0.3629, 0.6193], ["H", "2a", 0.2361, 0.106, 0.7854], ["H", "2a", 0.2708, 0.4252, 0.2092], ["H", "2a", 0.272, 0.47, 0.3771], ["H", "2a", 0.2667, 0.8649, 0.9824], ["H", "2a", 0.319, 0.6772, 0.5384], ["H", "2a", 0.3474, 0.8809, 0.5469], ["H", "2a", 0.3694, 0.942, 0.7469], ["H", "2a", 0.4756, 0.0558, 0.8905], ["H", "2a", 0.4887, 0.8433, 0.1144], ["H", "2a", 0.5103, 0.1374, 0.2314], ["H", "2a", 0.4673, 0.2647, 0.5009], ["O", "2a", 0.0454, 0.7788, 0.3301], ["O", "2a", 0.2408, 0.7063, 0.121], ["O", "2a", 0.3062, 0.9424, 0.307], ["O", "2a", 0.3138, 0.2131, 0.0631], ["O", "2a", 0.4725, 0.1611, 0.7084], ["N", "2a", 0.134, 0.7048, 0.762]], "relaxed_in": "r²SCAN+rVV10", "starting_structure": "a measured one from the Crystallography Open Database"}, "values": {"r²SCAN_gap_without_the_coupling_eV": 3.73, "r²SCAN_gap_with_the_coupling_eV": 3.73, "valence_top_at": "zone-boundary point k = (0.5, 0, −0.5)", "conduction_bottom_at": "zone-boundary point k = (0.5, 0, 0)", "valence_spin_splitting_meV": 0, "valence_spin_splitting_coefficient_α_eV_Å": "under 0.05", "conduction_spin_splitting_meV": 0, "conduction_spin_splitting_coefficient_α_eV_Å": "under 0.05"}, "ground_state": {"method": "r²SCAN+rVV10", "program": "dft", "energy_above_hull_meV_per_atom": 255, "magnetic_order": "none"}, "notes_on_the_results": {"notes": ["Without the coupling, neither edge is a threefold level that lies clear of the other bands, so no split-off energy is given.", "Spins at the valence edge: the band's two branches lie within 1 meV of each other. Near the zone-boundary point k = (0.5, 0, −0.5) they have no splitting that is linear in k, or one with a coefficient under 0.05 eV Å.", "Spins at the conduction edge: the band's two branches lie within 1 meV of each other. Near the zone-boundary point k = (0.5, 0, 0) they have no splitting that is linear in k, or one with a coefficient under 0.05 eV Å.", "The remaining notes are on the crystal's structure and ground state.", "Its volume ends 5% smaller than in the measured structure from which it began. The calculation leaves out thermal and zero-point expansion."]}, "run_times": {"this_property": ["r²SCAN single point, 2 runs (68 atoms): 8 s (20 k-points) and 39 s (72 k-points) on 16 vCPUs.", "r²SCAN single point with band energies, 3 runs (68 atoms, 20 k-points): from 19 s (bands at 9 k-points) to 47 s (bands at 69 k-points) on 16 vCPUs (Intel Xeon), summing to 1.8 min.", "r²SCAN+SOC single point with band energies (68 atoms, 20 k-points, with a search for the band edges over many further k-points): 5.3 min on 16 vCPUs (Intel Xeon).", "Together these used 2.1 vCPU-hours."]}}